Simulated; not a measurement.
{"formula": "Sr3Mg7Sn4", "space_group": "C2/m", "property": "Bader charges", "method": {"name": "r²SCAN, with Bader's analysis of the density", "program": "our DFT code", "known_error": "In our tests on over 100 crystals, our DFT code's and VASP's mean charges of an element differed by 0.01 e in the median, and by about 0.3 e at most, in perchlorates, where our DFT code's match a calculation with all the electrons."}, "notes": ["Sites are numbered by element in the order of the structure's list, and are given only where an element's atoms differ by 0.05 e or more.", "A Bader charge is not an oxidation state: in a salt it's usually smaller, and in an alloy it also counts how the atoms share the space.", "Our own script averages the atoms' charges, and gives any maximum of the density on a bond between two like atoms of a non-metal or metalloid to those atoms.", "Electrons between the atoms, as in an electride, count as an atom's unless the density has a maximum there.", "The values leave out spin–orbit coupling."], "values": {"mean_charges_e": {"Sr": 1.32, "Mg": 1.06, "Sn": -2.84}, "charges_of_unlike_sites_e": {"Sr1": 1.39, "Sr2": 1.29, "Mg1": 0.55, "Mg2": 0.98, "Mg3": 1.4, "Mg4": 1.05}, "mean_basin_volumes_Å3": {"Sr": 21.5, "Mg": 13.3, "Sn": 56.6}}, "structure": {"cell": {"a": 17.964, "b": 4.743, "c": 10.985, "beta": 124.84}, "sites": [["Sr", "2a", 0, 0, 0], ["Sr", "4i", 0.3038, 0, 0.2994], ["Mg", "2c", 0, 0, 0.5], ["Mg", "4i", 0.1604, 0, 0.4297], ["Mg", "4i", 0.3215, 0, 0.9786], ["Mg", "4i", 0.492, 0, 0.6941], ["Sn", "4i", 0.1214, 0, 0.837], ["Sn", "4i", 0.3451, 0, 0.7322]], "relaxed_in": "r²SCAN", "starting_structure": "a calculated one from the Alexandria database"}, "ground_state": {"method": "r²SCAN", "program": "our DFT code", "energy_above_hull_meV_per_atom": 33, "magnetic_order": "none"}, "run_times": {"this_property": ["Our DFT code, r²SCAN single point with Bader charges (14 atoms, 288 k-points): 25 s on 16 vCPUs (AMD EPYC)."]}}